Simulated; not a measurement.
{"formula": "Li4Cr3Sn2V3O16", "space_group": "P1", "property": "Bader charges", "method": {"name": "r²SCAN+U (U = 1 eV on Cr and 1 eV on V), with Bader's analysis of the density", "program": "our DFT code", "known_error": "In our tests on over 100 crystals, our DFT code's and VASP's mean charges of an element differed by 0.01 e in the median, and by about 0.3 e at most, in perchlorates, where our DFT code's match a calculation with all the electrons."}, "notes": ["Sites are numbered by element in the order of the structure's list, and are given only where an element's atoms differ by 0.05 e or more.", "A Bader charge is not an oxidation state: in a salt it's usually smaller, and in an alloy it also counts how the atoms share the space.", "Our own script averages the atoms' charges, and gives any maximum of the density on a bond between two like atoms of a non-metal or metalloid to those atoms.", "The values leave out spin–orbit coupling.", "The remaining notes are on the crystal's structure and ground state.", "In our tests on oxides, the gap in r²SCAN with a U missed measured ones by 0.5 eV on average, and was about as often too wide as too narrow.", "r²SCAN+U can choose the wrong magnetic order, or give one to a crystal that really has none."], "values": {"mean_charges_e": {"Li": 0.89, "Cr": 1.86, "Sn": 2.56, "V": 2.12, "O": -1.29}, "charges_of_unlike_sites_e": {"V1": 1.97, "V2": 2.17, "V3": 2.22, "O1": -1.31, "O2": -1.31, "O3": -1.32, "O4": -1.32, "O5": -1.24, "O6": -1.28, "O7": -1.29, "O8": -1.3, "O9": -1.27, "O10": -1.23, "O11": -1.31, "O12": -1.32, "O13": -1.32, "O14": -1.28, "O15": -1.26, "O16": -1.25}, "mean_basin_volumes_Å3": {"Li": 2.9, "Cr": 7.7, "Sn": 10.2, "V": 7.2, "O": 13.1}}, "structure": {"cell": {"a": 5.83, "b": 5.876, "c": 9.65, "alpha": 89.8, "beta": 89.55, "gamma": 60.12}, "sites": [["Li", "1a", 0, 0, 0], ["Li", "1a", -0.0008, 1.0006, 0.502], ["Li", "1a", 0.343, 0.3315, 0.1004], ["Li", "1a", 0.6751, 0.6682, 0.5983], ["Cr", "1a", 0.1732, 0.1698, 0.7806], ["Cr", "1a", 0.3433, 0.8297, 0.2815], ["Cr", "1a", 0.8337, 0.34, 0.281], ["Sn", "1a", 0.3321, 0.3339, 0.5013], ["Sn", "1a", 0.6693, 0.6631, 0.003], ["V", "1a", 0.1761, 0.656, 0.783], ["V", "1a", 0.6565, 0.1766, 0.7753], ["V", "1a", 0.8326, 0.829, 0.2752], ["O", "1a", 0.0388, 0.4809, 0.6575], ["O", "1a", 0.1619, 0.6809, 0.396], ["O", "1a", 0.1616, 0.1586, 0.395], ["O", "1a", 0.3254, 0.8348, 0.8921], ["O", "1a", 0.3628, 0.3109, 0.8914], ["O", "1a", 0.4909, 0.0348, 0.6549], ["O", "1a", 0.4934, 0.4804, 0.6539], ["O", "1a", 0.5205, 0.5181, 0.1581], ["O", "1a", 0.5256, 0.9652, 0.1563], ["O", "1a", 0.6818, 0.6769, 0.3863], ["O", "1a", 0.6811, 0.1603, 0.3934], ["O", "1a", 0.8438, 0.3183, 0.8967], ["O", "1a", 0.8465, 0.8321, 0.8925], ["O", "1a", 0.9729, 0.521, 0.1569], ["O", "1a", 0.9898, 0.0099, 0.6884], ["O", "1a", 0.9981, 0.9934, 0.1869]], "relaxed_in": "r²SCAN+U (U = 1 eV on Cr and 1 eV on V)", "starting_structure": "a calculated one from the Materials Project"}, "ground_state": {"method": "r²SCAN+U", "program": "our DFT code", "energy_above_hull_meV_per_atom": 10, "magnetic_order": "antiferromagnetic"}, "run_times": {"this_property": ["Our DFT code, r²SCAN+U single point with Bader charges (56 atoms, 84 k-points, spin-polarised): 13 min on 16 vCPUs (Intel Xeon)."]}}